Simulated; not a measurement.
{"formula": "Ag2TcBr6", "space_group": "R-3", "property": "Bader charges", "method": {"name": "r²SCAN+rVV10, with Bader's analysis of the density", "program": "our DFT code", "known_error": "In our tests on over 100 crystals, our DFT code's and VASP's mean charges of an element differed by 0.01 e in the median, and by about 0.3 e at most, in perchlorates, where our DFT code's match a calculation with all the electrons."}, "notes": ["A Bader charge is not an oxidation state: in a salt it's usually smaller, and in an alloy it also counts how the atoms share the space.", "Our own script averages the atoms' charges, and gives any maximum of the density on a bond between two like atoms of a non-metal or metalloid to those atoms.", "The remaining notes are on the crystal's structure and ground state.", "Without a U, the gap in r²SCAN+rVV10 of a compound with moments on an open d shell can be several times too narrow.", "r²SCAN+rVV10 can choose the wrong magnetic order, or give one to a crystal that really has none."], "caution": "The crystal's structure or ground state is in some doubt; see the notes after the results.", "values": {"mean_charges_e": {"Ag": 0.54, "Tc": 1.41, "Br": -0.41}, "mean_basin_volumes_Å3": {"Ag": 20.6, "Tc": 13.9, "Br": 30.8}}, "structure": {"cell": {"a": 6.854, "c": 17.69}, "sites": [["Ag", "6c", 0, 0, 0.3045], ["Tc", "3a", 0, 0, 0], ["Br", "18f", 0.0324, 0.3139, 0.0833]], "relaxed_in": "r²SCAN+rVV10", "starting_structure": "a calculated one, made by putting other elements into a structure from the Materials Project or the Crystallography Open Database and relaxing it with the learned potential PET-OMat"}, "ground_state": {"method": "r²SCAN+rVV10", "program": "our DFT code", "energy_above_hull_meV_per_atom": 0, "magnetic_order": "antiferromagnetic"}, "notes_on_the_results": {"notes": ["The remaining notes are on the crystal's structure and ground state.", "The crystal's relaxation moved far from the starting structure.", "A non-collinear magnetic order, of which none was calculated, is likely to be lower.", "In its magnetic order, a distortion shifts atoms by up to 0.01 Å, which is averaged out in the structure that is given."]}, "run_times": {"this_property": ["Our DFT code, r²SCAN+rVV10 single point with Bader charges (18 atoms, 108 k-points, spin-polarised): 94 s on 16 vCPUs (Intel Xeon)."]}}